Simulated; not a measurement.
{"formula": "Ti3O5", "space_group": "Cmcm", "property": "surface energy and band edges", "of": {"face": "(1 0 0)", "termination": "Ti3O5, with Ti3O5 at 1.88 Å beneath it as cut"}, "method": {"name": "r²SCAN+U (U = 1.4 eV on Ti) on a slab", "program": "dft"}, "notes": ["The cut breaks 12.0 Ti–O (1.95 to 2.04 Å) bonds per nm², for the two new faces together.", "In the slab, the orbitals that have a U started from the crystal's own filling. The free atoms were slightly shaken. The outer ions' other fillings weren't searched, and one may lie lower.", "The slab is bare and stoichiometric. A learned potential (PET-OMat) chose its cut and starting positions, from which r²SCAN+U relaxed it.", "The remaining notes are on the crystal's structure and ground state.", "r²SCAN+U can choose the wrong magnetic order, or give one to a crystal that really has none.", "A U can give moments to a compound with one d electron that really has none, as it does the metal SrVO₃, and VO₂, whose ions really pair."], "caution": "Some of these results are doubtful; see the notes after them.", "structure": {"cell": {"a": 3.76, "b": 9.893, "c": 10.068}, "sites": [["Ti", "4c", 0, 0.2018, 0.25], ["Ti", "8f", 0, 0.1275, 0.5601], ["O", "4c", 0, 0.7815, 0.25], ["O", "8f", 0, 0.0531, 0.1209], ["O", "8f", 0, 0.3188, 0.065]], "relaxed_in": "r²SCAN+U (U = 1.4 eV on Ti)", "starting_structure": "a calculated one from the Materials Project", "slab": {"atoms": 192, "thickness_A": 11.3, "surface_cell": {"a": 10.07, "b": 19.79, "gamma": 90.0}}}, "values": {"surface_energy_J_per_m2": null, "ionisation_energy_eV": null, "electron_affinity_eV": null}, "ground_state": {"method": "r²SCAN+U", "program": "dft", "energy_above_hull_meV_per_atom": 11, "magnetic_order": "antiferromagnetic"}, "notes_on_the_results": {"notes": ["The slab, or the cell that it's set against, may not have kept the crystal's state of spins and orbitals. So its figures are unreliable, and none is given as a value.", "The remaining notes are on the crystal's structure and ground state.", "The crystal lies 11 meV per atom above another structure of this formula, one from our own calculations in space group Cmc2_1."], "on_the_method": {"known_error": "None applies, since it gives no value."}}, "run_times": {"this_property": ["The learned potential PET-OMat, first guess at the structure, which DFT may not use (32 atoms): 7 s on 4 vCPUs (Intel Xeon).", "The learned potential PET-OMat, screening and relaxations of candidate slabs, 5 runs: from 13 s (at most 96 atoms) to 7.3 min (at most 200 atoms, 6 faces) on 16 vCPUs (AMD EPYC), summing to 14 min.", "r²SCAN+U relaxation in a fixed cell, 3 runs (spin-polarised): from 7.6 min (32 atoms, 104 k-points, 16 steps) to 46 min (128 atoms, 6 k-points, cell with vacuum, 18 steps) on 16 vCPUs (AMD EPYC), summing to 70 min.", "r²SCAN+U relaxation in a fixed cell, 2 runs (192 atoms, 6 k-points, spin-polarised, cell with vacuum): 47 min (15 steps) and 1.9 h (21 steps) on 32 vCPUs.", "r²SCAN+U single point, 6 runs (spin-polarised): from 17 s (32 atoms, 108 k-points) to 30 min (96 atoms, 24 k-points, cell with vacuum) on 16 vCPUs, summing to 45 min.", "r²SCAN+U single point (192 atoms, 6 k-points, spin-polarised, cell with vacuum): 5.0 min on 32 vCPUs (AMD EPYC).", "r²SCAN+U single point, unfinished (96 atoms, 88 k-points, spin-polarised, cell with vacuum): 30 min on 32 vCPUs (AMD EPYC).", "r²SCAN+U single point with band energies, 2 runs (32 atoms, bands at 1 k-point, spin-polarised): 8 s (24 k-points) and 13 s (48 k-points) on 16 vCPUs (AMD EPYC).", "HSE06 single point with band energies (32 atoms, 24 k-points, bands at 3 k-points, spin-polarised): 99 s on 16 vCPUs (AMD EPYC).", "Together these used 141 vCPU-hours.", "These runs were for 4 cuts of its faces together."]}}